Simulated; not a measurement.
{"material": "amorphous Al₅₃Ti₄₇ oxide", "nominal_atomic_percent": {"Al": 19.38, "O": 63.44, "Ti": 17.18}, "how_its_cells_were_made": "The learned potential PET-MAD-S 1.6 cooled 6 melts of about 101 atoms (starting temperature 2900 to 3500 K) at 64 to 76 K/ps, with its pressure corrected to DFT's, to 45% of their starting temperature, and then to 300 K in a few ps. VASP, in r²SCAN+rVV10 without spin, then relaxed each glass's atoms and volume at 0 K. Springs kept the hot anions from pairing. So fast a quench leaves more disorder than a real glass has, and the composition may really crystallise or unmix.", "cells": 6, "density": {"method": "The volume that VASP's r²SCAN+rVV10 gave after the learned potential's quench.", "known_error": "It was 4% from the measured density (root mean square) in 45 oxide glasses and dense films.", "g_per_cm3": 3.53}, "thermal_conductivity": {"method": "Calculated by the harmonic theory of Allen and Feldman, in r²SCAN+rVV10 without spin, by our plane-wave PAW DFT code. That relaxed each cell's atoms again at its volume, to 0.003 eV/Å, and found its force constants by perturbation theory, at 500 eV and Γ. They were interpolated to 4×4×4 wavevectors, with the long-ranged forces of the Born charges. A mode's diffusivity sums its couplings to the others by the heat flux, and we gave that sum's delta function a Gaussian's standard deviation of 1.3 to 1.4 meV, which is four spacings of the lower half of the modes. The modes have Bose–Einstein statistics, and the structure is frozen at every temperature. Anharmonicity, the long free paths of sound waves, any electrons' heat and a film's interfaces are left out.", "known_error": "It usually reads low, and it failed its check on films. For about 55 bulk oxide glasses at room temperature, it gave a median 0.8 of the measured value, and 0.65 to 1.1 for eight in ten. About a quarter of those were measured as diffusivities, which we multiplied by our own heat capacities. For 19 oxide and nitride films the median was 0.8 too, but that range was 0.5 to 1.6, and it predicted the changes between one laboratory's films no better than assuming none. In–Zn and In–Ga–Zn oxides read 0.45 to 0.75, and no oxide of Hf or Zr could be checked. Other temperatures are nearly unchecked, and the cold values can be much lower still, as Si₃N₄'s was at 100 K.", "numerical_tests": "In tests on three to fourteen oxide cells each, other k-points, a higher cutoff or HSE06 moved the value at 300 K by under 2%. Twice the atoms moved Al₂O₃'s by 2%, and SiO₂'s by −1 ± 8%. VASP's force constants, with our own sum, agreed within 3% in two cells.", "cautions": ["Some of these results are doubtful; see the notes after them."], "at_300_k_w_per_m_k": 1.31, "its_standard_error_over_the_cells": 0.02, "by_cell_at_300_k_w_per_m_k": {"1": 1.38, "2": 1.33, "3": 1.3, "4": 1.31, "5": 1.26, "6": 1.3}, "thermal_diffusivity_at_300_k_mm2_per_s": 0.515, "by_temperature_w_per_m_k": {"100 K": 0.531, "150 K": 0.819, "200 K": 1.04, "250 K": 1.2, "300 K": 1.31, "400 K": 1.46, "500 K": 1.55, "600 K": 1.6}, "notes_on_the_results": {"cautions": ["In cells 1 and 5, halving or doubling the Gaussian changes the value at 100 K by 10%."]}}, "minimum_thermal_conductivity": {"method": "Cahill and Pohl's formula, for comparison, with the speeds of sound from Voigt's averages of VASP's r²SCAN+rVV10 elastic constants. For those a learned potential proposed how the ions follow a strain.", "known_error": "For about 75 oxides and nitrides, the value at 300 K was a median 1.0 times the measured one, and 0.7 to 1.6 for eight in ten. Such cells' Young's moduli average about a fifth under the measured ones, so the speeds are probably a tenth low.", "longitudinal_and_transverse_speeds_km_per_s": [7.33, 3.85], "at_300_k_w_per_m_k": 1.3, "at_high_temperature_w_per_m_k": 1.7}, "thermodynamics": {"method": "Our harmonic sums over the same r²SCAN+rVV10 modes of our DFT code, at constant volume.", "known_error": "They weren't checked against measurements. They leave out anharmonicity, expansion, the glass transition and the configurational entropy.", "heat_capacity_j_per_g_k": {"100 K": 0.227, "150 K": 0.389, "200 K": 0.527, "250 K": 0.637, "300 K": 0.721, "400 K": 0.835, "500 K": 0.902, "600 K": 0.944}, "vibrational_entropy_at_300_k_j_per_k_and_mole_of_atoms": 14.8, "zero_point_energy_mev_per_atom": 83.3}, "vibrations": {"method": "Our sums over the same harmonic r²SCAN+rVV10 modes and Allen–Feldman diffusivities of our DFT code, with the cells pooled. A participation ratio is 1 where all atoms share a mode's energy equally.", "known_error": "They weren't checked against measurements. In four cells of various glasses, VASP's wavenumbers agreed within about 5 cm⁻¹ (root mean square). So small a cell describes the lowest band poorly, and overstates a localised mode's participation ratio.", "columns": ["per cent of the modes", "their mean diffusivity in mm²/s", "per cent of the conductivity at 300 K", "their mean participation ratio at Γ", "per cent of the infrared intensity at Γ, by the Born charges of every cell"], "by_wavenumber_per_cm": {"0 to 100": [3.1, 1.133, 10.0, 0.33, 0.6], "100 to 200": [12.7, 0.653, 22.5, 0.45, 3.1], "200 to 300": [16.2, 0.558, 22.9, 0.48, 8.1], "300 to 400": [15.2, 0.505, 17.3, 0.49, 14.7], "400 to 500": [13.5, 0.431, 11.5, 0.45, 18.1], "500 to 600": [12.4, 0.371, 7.6, 0.41, 19.7], "600 to 700": [9.7, 0.302, 3.9, 0.36, 16.4], "700 to 800": [8.1, 0.284, 2.4, 0.27, 10.8], "800 to 900": [6.2, 0.285, 1.5, 0.21, 5.6], "900 to 1000": [2.5, 0.22, 0.4, 0.1, 2.2], "1000 to 1100": [0.5, 0.068, 0.0, 0.03, 0.8]}}, "dielectric_response": {"method": "Perturbation theory in r²SCAN+rVV10 by our DFT code, on a shifted 2×2×2 mesh, with the ions' part from the harmonic modes at Γ. One soft mode can dominate that part in a cell, so these are medians over every cell.", "known_error": "These weren't themselves checked against measurements. In 356 oxide cells both constants were a median 2% above those of a method in VASP, whose static constant erred by about 25% against measured oxides. That one was 1.6 to 1.8 times too high for five of nine films with much La or Zr, and only 0.4 to 0.6 of the four highest measured constants, those of Nb₂O₅, SrTa₂O₆, LaLuO₃ and a bismuth borate.", "electronic_dielectric_constant": 4.05, "static_dielectric_constant": 16.3, "mean_born_charges_e": {"Al": 3.1, "O": -2.2, "Ti": 4.66}}, "run_times": ["r²SCAN+rVV10 relaxation, perturbation theory with a field and Allen–Feldman sums in our DFT code, 6 runs (96 to 104 atoms): 378 to 526 s each on 16 vCPUs (AMD EPYC)."]}